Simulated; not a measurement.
{"formula": "PbZnF6", "space_group": "R-3", "property": "Bader charges", "method": {"name": "r²SCAN, with Bader's analysis of the density", "program": "our DFT code", "known_error": "In our tests on over 100 crystals, our DFT code's and VASP's mean charges of an element differed by 0.01 e in the median, and by about 0.3 e at most, in perchlorates, where our DFT code's match a calculation with all the electrons."}, "notes": ["A Bader charge is not an oxidation state: in a salt it's usually smaller, and in an alloy it also counts how the atoms share the space.", "Our own script averages the atoms' charges, and gives any maximum of the density on a bond between two like atoms of a non-metal or metalloid to those atoms.", "The values leave out spin–orbit coupling.", "The remaining notes are on the crystal's structure and ground state.", "The gap of a halide in r²SCAN is typically 25 to 35% too narrow, by our tests."], "values": {"mean_charges_e": {"Pb": 2.53, "Zn": 1.57, "F": -0.68}, "mean_basin_volumes_Å3": {"Pb": 13.0, "Zn": 8.4, "F": 14.9}}, "structure": {"cell": {"a": 5.173, "c": 14.321}, "sites": [["Pb", "3a", 0, 0, 0], ["Zn", "3b", 0, 0, 0.5], ["F", "18f", 0.0073, 0.3621, 0.2488]], "relaxed_in": "r²SCAN", "starting_structure": "a measured one from the Crystallography Open Database"}, "ground_state": {"method": "r²SCAN", "program": "our DFT code", "energy_above_hull_meV_per_atom": 0, "magnetic_order": "none"}, "run_times": {"this_property": ["Our DFT code, r²SCAN single point with Bader charges (8 atoms, 7×7×7 k-mesh): 10 s on 4 vCPUs (AMD EPYC)."]}}